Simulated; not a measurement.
{"series": "Responses to fields and strains: Wurtzites with 4 Ca on cation sites, in a cell of 48 formula units, stress-free", "what_changes": "the host", "about": "These values are gathered from the members' own records, and the series may have further members that aren't given here. A pair of members is compared in the methods that have both. The methods disagree on it if two put it in opposite orders, each by more than any stated margin, and it's otherwise too close to tell if one is within that margin. Signs are counted likewise. A percentage is null where the mean size is within the margin. Agreement between methods doesn't show that they're right.", "quantities": [{"quantity": "the wurtzite phase's static permittivity along c", "methods_and_checks": [{"for": ["ZnO", "Zn0.67Mg0.33O"], "about": "DFT, for one domain at 0 K, from structures that the learned potential PET-MAD proposed. Each functional has its own relaxations. Against measurements, the static permittivity of stress-free cells in r²SCAN+rVV10 had errors of +12 to +18% (2 values) in ZnO and its alloys."}, {"for": ["ZnS"], "about": "DFT, for one domain at 0 K, from structures that the learned potential PET-MAD proposed. Each functional has its own relaxations. This quantity wasn't checked against measurements in BeO or ZnS."}], "members": [{"member": "ZnO", "r²SCAN+rVV10": 9.66, "r²SCAN": 9.78, "PBEsol": 10.71, "LDA": 10.05, "HSE06": 9.26}, {"member": "Zn0.67Mg0.33O", "r²SCAN+rVV10": 8.5, "r²SCAN": 8.57, "PBEsol": 9.2, "LDA": 8.73, "HSE06": 8.3}, {"member": "ZnS", "r²SCAN+rVV10": 9.1, "r²SCAN": 9.17, "PBEsol": 9.66, "LDA": 9.52, "HSE06": 8.92}], "agreement": {"margin": 0.05, "all methods": {"on_each_member's_sign": {"agree": 3, "disagree": 0}, "on_each_pair's_order": {"agree": 3, "disagree": 0}}, "r²SCAN against r²SCAN+rVV10": {"on_each_member's_sign": {"agree": 3, "disagree": 0}, "on_each_pair's_order": {"agree": 3, "disagree": 0}, "mean_difference": 0.0867, "mean_absolute_difference_as_percent_of_the_mean_size": 1.0, "mean_absolute_difference_in_changes_between_members_as_percent_of_their_mean_size": 4.3}, "PBEsol against r²SCAN+rVV10": {"on_each_member's_sign": {"agree": 3, "disagree": 0}, "on_each_pair's_order": {"agree": 3, "disagree": 0}, "mean_difference": 0.77, "mean_absolute_difference_as_percent_of_the_mean_size": 8.5, "mean_absolute_difference_in_changes_between_members_as_percent_of_their_mean_size": 42.2}, "LDA against r²SCAN+rVV10": {"on_each_member's_sign": {"agree": 3, "disagree": 0}, "on_each_pair's_order": {"agree": 3, "disagree": 0}, "mean_difference": 0.347, "mean_absolute_difference_as_percent_of_the_mean_size": 3.8, "mean_absolute_difference_in_changes_between_members_as_percent_of_their_mean_size": 16.4}, "HSE06 against r²SCAN+rVV10": {"on_each_member's_sign": {"agree": 3, "disagree": 0}, "on_each_pair's_order": {"agree": 3, "disagree": 0}, "mean_difference": -0.26, "mean_absolute_difference_as_percent_of_the_mean_size": 2.9, "mean_absolute_difference_in_changes_between_members_as_percent_of_their_mean_size": 19.0}}}, {"quantity": "the wurtzite phase's e33, in C/m²", "methods_and_checks": [{"for": ["ZnO", "Zn0.67Mg0.33O"], "about": "DFT, for one domain at 0 K, from structures that the learned potential PET-MAD proposed. Each functional has its own relaxations. Against measurements, the constants e of stress-free cells in r²SCAN+rVV10 had errors of +9 to +43% (3 values) in ZnO and its alloys."}, {"for": ["ZnS"], "about": "DFT, for one domain at 0 K, from structures that the learned potential PET-MAD proposed. Each functional has its own relaxations. This quantity wasn't checked against measurements in BeO or ZnS."}], "members": [{"member": "ZnO", "r²SCAN+rVV10": 1.5, "r²SCAN": 1.43, "PBEsol": 1.39, "LDA": 1.47, "HSE06": 1.31}, {"member": "Zn0.67Mg0.33O", "r²SCAN+rVV10": 1.63, "r²SCAN": 1.56, "PBEsol": 1.55, "LDA": 1.65, "HSE06": 1.47}, {"member": "ZnS", "r²SCAN+rVV10": 0.6, "r²SCAN": 0.52, "PBEsol": 0.54, "LDA": 0.62, "HSE06": 0.44}], "agreement": {"margin": 0.015, "all methods": {"on_each_member's_sign": {"agree": 3, "disagree": 0}, "on_each_pair's_order": {"agree": 3, "disagree": 0}}, "r²SCAN against r²SCAN+rVV10": {"on_each_member's_sign": {"agree": 3, "disagree": 0}, "on_each_pair's_order": {"agree": 3, "disagree": 0}, "mean_difference": -0.0733, "mean_absolute_difference_as_percent_of_the_mean_size": 5.9, "mean_absolute_difference_in_changes_between_members_as_percent_of_their_mean_size": 1.0}, "PBEsol against r²SCAN+rVV10": {"on_each_member's_sign": {"agree": 3, "disagree": 0}, "on_each_pair's_order": {"agree": 3, "disagree": 0}, "mean_difference": -0.0833, "mean_absolute_difference_as_percent_of_the_mean_size": 6.7, "mean_absolute_difference_in_changes_between_members_as_percent_of_their_mean_size": 4.9}, "LDA against r²SCAN+rVV10": {"on_each_member's_sign": {"agree": 3, "disagree": 0}, "on_each_pair's_order": {"agree": 3, "disagree": 0}, "mean_difference": 0.00333, "mean_absolute_difference_as_percent_of_the_mean_size": 1.9, "mean_absolute_difference_in_changes_between_members_as_percent_of_their_mean_size": 4.9}, "HSE06 against r²SCAN+rVV10": {"on_each_member's_sign": {"agree": 3, "disagree": 0}, "on_each_pair's_order": {"agree": 3, "disagree": 0}, "mean_difference": -0.17, "mean_absolute_difference_as_percent_of_the_mean_size": 13.7, "mean_absolute_difference_in_changes_between_members_as_percent_of_their_mean_size": 2.9}}}, {"quantity": "the wurtzite phase's d33 with its plane clamped, in pm/V", "methods_and_checks": [{"for": ["ZnO", "Zn0.67Mg0.33O"], "about": "DFT, for one domain at 0 K, from structures that the learned potential PET-MAD proposed. Each functional has its own relaxations. Against measurements, the constants d of stress-free cells in r²SCAN+rVV10 had errors of +71 to +122% (2 values) in ZnO and its alloys."}, {"for": ["ZnS"], "about": "DFT, for one domain at 0 K, from structures that the learned potential PET-MAD proposed. Each functional has its own relaxations. This quantity wasn't checked against measurements in BeO or ZnS."}], "members": [{"member": "ZnO", "r²SCAN+rVV10": 8.12, "r²SCAN": 7.74, "PBEsol": 7.54, "LDA": 7.35, "HSE06": 7.02}, {"member": "Zn0.67Mg0.33O", "r²SCAN+rVV10": 10.0, "r²SCAN": 9.45, "PBEsol": 9.77, "LDA": 9.68, "HSE06": 8.75}, {"member": "ZnS", "r²SCAN+rVV10": 5.36, "r²SCAN": 4.58, "PBEsol": 4.93, "LDA": 5.29, "HSE06": 4.0}], "agreement": {"margin": 0.05, "all methods": {"on_each_member's_sign": {"agree": 3, "disagree": 0}, "on_each_pair's_order": {"agree": 3, "disagree": 0}}, "r²SCAN against r²SCAN+rVV10": {"on_each_member's_sign": {"agree": 3, "disagree": 0}, "on_each_pair's_order": {"agree": 3, "disagree": 0}, "mean_difference": -0.57, "mean_absolute_difference_as_percent_of_the_mean_size": 7.3, "mean_absolute_difference_in_changes_between_members_as_percent_of_their_mean_size": 8.6}, "PBEsol against r²SCAN+rVV10": {"on_each_member's_sign": {"agree": 3, "disagree": 0}, "on_each_pair's_order": {"agree": 3, "disagree": 0}, "mean_difference": -0.413, "mean_absolute_difference_as_percent_of_the_mean_size": 5.3, "mean_absolute_difference_in_changes_between_members_as_percent_of_their_mean_size": 7.5}, "LDA against r²SCAN+rVV10": {"on_each_member's_sign": {"agree": 3, "disagree": 0}, "on_each_pair's_order": {"agree": 3, "disagree": 0}, "mean_difference": -0.387, "mean_absolute_difference_as_percent_of_the_mean_size": 4.9, "mean_absolute_difference_in_changes_between_members_as_percent_of_their_mean_size": 15.1}, "HSE06 against r²SCAN+rVV10": {"on_each_member's_sign": {"agree": 3, "disagree": 0}, "on_each_pair's_order": {"agree": 3, "disagree": 0}, "mean_difference": -1.24, "mean_absolute_difference_as_percent_of_the_mean_size": 15.8, "mean_absolute_difference_in_changes_between_members_as_percent_of_their_mean_size": 5.6}}}, {"quantity": "the wurtzite phase's thickness coupling kt², in %", "methods_and_checks": [{"for": ["ZnO", "Zn0.67Mg0.33O"], "about": "DFT, for one domain at 0 K, from structures that the learned potential PET-MAD proposed. Each functional has its own relaxations. This quantity wasn't checked against measurements in ZnO."}, {"for": ["ZnS"], "about": "DFT, for one domain at 0 K, from structures that the learned potential PET-MAD proposed. Each functional has its own relaxations. This quantity wasn't checked against measurements in BeO or ZnS."}], "members": [{"member": "ZnO", "r²SCAN+rVV10": 12.5, "r²SCAN": 11.4, "PBEsol": 9.9, "LDA": 10.8, "HSE06": 10.1}, {"member": "Zn0.67Mg0.33O", "r²SCAN+rVV10": 17.8, "r²SCAN": 16.3, "PBEsol": 15.7, "LDA": 17.1, "HSE06": 14.9}, {"member": "ZnS", "r²SCAN+rVV10": 3.9, "r²SCAN": 2.8, "PBEsol": 3.0, "LDA": 3.7, "HSE06": 2.2}], "agreement": {"margin": 0.15, "all methods": {"on_each_member's_sign": {"agree": 3, "disagree": 0}, "on_each_pair's_order": {"agree": 3, "disagree": 0}}, "r²SCAN against r²SCAN+rVV10": {"on_each_member's_sign": {"agree": 3, "disagree": 0}, "on_each_pair's_order": {"agree": 3, "disagree": 0}, "mean_difference": -1.23, "mean_absolute_difference_as_percent_of_the_mean_size": 10.8, "mean_absolute_difference_in_changes_between_members_as_percent_of_their_mean_size": 2.9}, "PBEsol against r²SCAN+rVV10": {"on_each_member's_sign": {"agree": 3, "disagree": 0}, "on_each_pair's_order": {"agree": 3, "disagree": 0}, "mean_difference": -1.87, "mean_absolute_difference_as_percent_of_the_mean_size": 16.4, "mean_absolute_difference_in_changes_between_members_as_percent_of_their_mean_size": 12.2}, "LDA against r²SCAN+rVV10": {"on_each_member's_sign": {"agree": 3, "disagree": 0}, "on_each_pair's_order": {"agree": 3, "disagree": 0}, "mean_difference": -0.867, "mean_absolute_difference_as_percent_of_the_mean_size": 7.6, "mean_absolute_difference_in_changes_between_members_as_percent_of_their_mean_size": 10.8}, "HSE06 against r²SCAN+rVV10": {"on_each_member's_sign": {"agree": 3, "disagree": 0}, "on_each_pair's_order": {"agree": 3, "disagree": 0}, "mean_difference": -2.33, "mean_absolute_difference_as_percent_of_the_mean_size": 20.5, "mean_absolute_difference_in_changes_between_members_as_percent_of_their_mean_size": 8.6}}}, {"quantity": "the wurtzite phase's C33, in GPa", "methods_and_checks": [{"for": ["ZnO", "Zn0.67Mg0.33O"], "about": "DFT, for one domain at 0 K, from structures that the learned potential PET-MAD proposed. Each functional has its own relaxations. Against measurements, the stiffness of stress-free cells in r²SCAN+rVV10 had errors of −19 to +14% (5 values) in ZnO and its alloys."}, {"for": ["ZnS"], "about": "DFT, for one domain at 0 K, from structures that the learned potential PET-MAD proposed. Each functional has its own relaxations. This quantity wasn't checked against measurements in BeO or ZnS."}], "members": [{"member": "ZnO", "r²SCAN+rVV10": 185.0, "r²SCAN": 185.0, "PBEsol": 184.0, "LDA": 200.0, "HSE06": 187.0}, {"member": "Zn0.67Mg0.33O", "r²SCAN+rVV10": 163.0, "r²SCAN": 165.0, "PBEsol": 159.0, "LDA": 170.0, "HSE06": 168.0}, {"member": "ZnS", "r²SCAN+rVV10": 112.0, "r²SCAN": 113.0, "PBEsol": 110.0, "LDA": 117.0, "HSE06": 111.0}], "agreement": {"margin": 1.5, "all methods": {"on_each_member's_sign": {"agree": 3, "disagree": 0}, "on_each_pair's_order": {"agree": 3, "disagree": 0}}, "r²SCAN against r²SCAN+rVV10": {"on_each_member's_sign": {"agree": 3, "disagree": 0}, "on_each_pair's_order": {"agree": 3, "disagree": 0}, "mean_difference": 1.0, "mean_absolute_difference_as_percent_of_the_mean_size": 0.7, "mean_absolute_difference_in_changes_between_members_as_percent_of_their_mean_size": 2.7}, "PBEsol against r²SCAN+rVV10": {"on_each_member's_sign": {"agree": 3, "disagree": 0}, "on_each_pair's_order": {"agree": 3, "disagree": 0}, "mean_difference": -2.33, "mean_absolute_difference_as_percent_of_the_mean_size": 1.5, "mean_absolute_difference_in_changes_between_members_as_percent_of_their_mean_size": 4.1}, "LDA against r²SCAN+rVV10": {"on_each_member's_sign": {"agree": 3, "disagree": 0}, "on_each_pair's_order": {"agree": 3, "disagree": 0}, "mean_difference": 9.0, "mean_absolute_difference_as_percent_of_the_mean_size": 5.9, "mean_absolute_difference_in_changes_between_members_as_percent_of_their_mean_size": 13.7}, "HSE06 against r²SCAN+rVV10": {"on_each_member's_sign": {"agree": 3, "disagree": 0}, "on_each_pair's_order": {"agree": 3, "disagree": 0}, "mean_difference": 2.0, "mean_absolute_difference_as_percent_of_the_mean_size": 1.7, "mean_absolute_difference_in_changes_between_members_as_percent_of_their_mean_size": 8.2}}}]}